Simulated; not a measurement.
{"material": "amorphous SiO₂/largely crystalline HfO₂ with an oxide layer of 75% Ga and 25% Mo", "family": "dipole layers between amorphous silica and largely crystalline hafnia", "design": {"dopant": "Mo", "codopant": "Ga", "share": 75}, "added_cations_1e14_per_cm2": {"Ga": 5.44, "Mo": 1.81}, "method": "Learned potentials made this structure. NEP89 quenched the two films, and PET-MAD relaxed them, and then, with every mass set to 25 u, melted the middle of the stack at 5000 K, held it at 3200 K for 4.5 ps, cooled it to 1400 K in 9 ps and then to 100 K, and relaxed it. r²SCAN at 500 eV (PAW, Γ point, dipole correction) then relaxed it for up to 12 steps, towards 0.12 eV/Å. Atoms tagged 0 stayed where the potentials put them, and those tagged 2 moved as one body. The undoped stacks' and crystalline oxides' values were calculated beforehand in the DFT code, with the same PAW files. A threshold shift is the vacuum step of a blank, which is the same stack with a layer of HfO₂, less this stack's.", "check_against_measurements": "This method missed its check: for six elements, differences between mean shifts were 0.32 V off, where 0.25 was allowed and predicting no change gives 0.44. That supports a large change's direction, and not its size. The other quantities are unchecked. No measured shift was compared for Ga. No measured shift was compared for Mo.", "limits": "There is no silicon channel, gate metal or fixed charge, and the layer was put at the interface by hand. The potentials have no explicit long-range electrostatics. PET-MAD's energies favour large dipoles more than r²SCAN's do, so it probably exaggerates differences between layers. The slab's free faces can set its gap. The melt's height is fixed by an assumed volume for each oxide, which the added thickness mostly repeats.", "note": "This is one small glass. Its step scatters from glass to glass by 0.6 to 1.2 V, depending on the layer, so only the mean of many is a prediction. A state's shares are as the DFT code divides it among the atoms, and another division would give other shares.", "zero_of_the_shifts": "The blank only adds HfO₂ to HfO₂, which should shift nothing, yet its vacuum step lies 0.26 ± 0.05 V from that of the stack with no layer, for an unknown cause. So the zero of these shifts is unsure by about that much, and those from the blank were mostly more negative than the measured ones.", "threshold_shift_of_all_cells_V": {"mean": 0.204, "standard_error": 0.068, "cells": 126, "mean_from_the_stack_with_no_layer": 0.467}, "r2SCAN": {"vacuum_step_hafnia_less_silica_eV": -2.705, "slab_gap_eV": 2.266, "highest_filled_state_shares": {"O": 0.96, "Si": 0.04, "Hf": 0.0, "Mo": 0.0, "Ga": 0.0}, "lowest_empty_state_shares": {"O": 0.38, "Si": 0.0, "Hf": 0.05, "Mo": 0.57, "Ga": 0.01}, "threshold_shift_V": 1.025, "largest_force_left_eV_per_angstrom": 0.068, "dopants": {"Ga": {"effective_coordination_number": 4.08, "oxygen_bond_angstrom": 1.876, "share_of_its_oxygens_on_Si": 0.43, "share_of_its_oxygens_on_Hf": 0.48}, "Mo": {"effective_coordination_number": 4.11, "oxygen_bond_angstrom": 1.806, "share_of_its_oxygens_on_Si": 0.0, "share_of_its_oxygens_on_Hf": 0.67}}, "Si_O_Si_bridges": 42, "oxygens_on_one_Si": 12, "O_O_bonds": 0}, "structure_from_the_learned_potentials": {"cell_angstrom": [10.5, 10.5, 29.0], "elements": "O O Si O O Si O Si Si O O O Si O O O O O O O O O O Si O O O O O Si Si O Si Si O O O O Si O O O O Si Si O Si Si Si O O Si Si O Si O O O Si O O O Si O Si O O Si O O O Si O O Hf O O O Hf O Hf O O O O O O Hf O O Hf O O O O O Hf O Hf O Hf O Hf O Hf Hf O Hf Hf Hf O Hf O O Hf O O Hf O Hf O Hf O O O O O O O O Hf Hf O Hf O O O O Hf O Hf O O O O O Mo O Ga O Ga O Ga Ga Ga O O O O O O Mo O O Ga O O", "tags": "10111001000001111011110001100110010111100010001010000010110100100001101012122121121112211211112112221122221222212121212211221221111211122221121211111111111111111111111", "positions_angstrom": [[6.709, 7.5, 11.428], [4.267, 9.809, 8.705], [2.763, 1.327, 11.751], [6.662, 9.874, 13.486], [1.66, 0.79, 12.846], [1.011, 0.326, 6.658], [6.202, 9.382, 6.785], [9.492, 9.22, 12.236], [4.406, 6.244, 7.127], [1.91, 1.123, 5.557], [3.037, 5.492, 7.518], [6.726, 3.792, 5.097], [10.164, 8.204, 6.545], [1.068, 6.754, 10.067], [10.057, 2.372, 12.409], [1.543, 2.954, 17.7], [8.339, 3.804, 11.196], [7.624, 4.59, 7.515], [2.504, 8.755, 9.976], [9.679, 10.476, 13.201], [4.219, 0.884, 12.191], [2.488, 0.816, 10.226], [8.337, 10.475, 7.776], [10.288, 6.881, 9.087], [7.386, 8.302, 8.824], [1.972, 4.052, 9.307], [8.398, 9.378, 11.062], [5.408, 3.419, 7.379], [9.9, 5.67, 8.081], [1.609, 7.982, 11.006], [6.555, 0.273, 14.928], [10.489, 1.35, 7.364], [3.357, 1.663, 6.083], [1.872, 4.208, 10.926], [8.288, 2.269, 6.444], [2.469, 2.895, 11.639], [2.723, 5.322, 11.738], [3.689, 6.158, 14.066], [7.812, 8.007, 10.353], [9.252, 4.658, 5.593], [2.946, 2.609, 7.364], [0.332, 9.541, 5.932], [7.933, 0.385, 15.816], [2.288, 4.052, 7.693], [7.985, 3.82, 6.125], [8.599, 2.178, 9.079], [7.61, 2.689, 10.294], [4.647, 9.438, 7.164], [2.775, 10.113, 9.221], [0.233, 6.815, 5.91], [1.908, 10.267, 7.882], [6.268, 4.406, 8.368], [8.918, 1.454, 7.682], [4.84, 5.424, 5.761], [2.465, 6.265, 13.035], [10.433, 8.205, 8.159], [0.371, 8.865, 11.523], [6.386, 3.624, 9.736], [7.622, 9.087, 7.439], [9.048, 6.969, 10.153], [4.16, 0.255, 6.311], [5.475, 5.844, 8.335], [9.609, 3.892, 12.158], [4.175, 7.852, 6.917], [10.364, 5.351, 6.549], [8.543, 8.26, 6.386], [1.026, 4.237, 6.692], [0.188, 1.243, 13.34], [1.045, 6.094, 13.802], [4.233, 2.712, 5.167], [7.009, 1.468, 11.118], [5.255, 3.833, 5.782], [6.29, 1.7, 14.196], [6.776, 0.639, 23.842], [8.248, 2.06, 19.846], [6.779, 4.138, 23.852], [1.524, 0.637, 23.843], [8.028, 10.489, 19.572], [2.82, 9.379, 23.474], [8.904, 6.41, 15.655], [8.276, 7.261, 17.451], [9.546, 2.386, 22.083], [5.595, 0.61, 20.323], [6.701, 8.568, 17.668], [4.52, 7.117, 17.134], [9.217, 7.638, 23.895], [6.824, 5.885, 21.891], [4.997, 6.02, 15.474], [0.087, 4.626, 20.248], [6.82, 9.388, 21.885], [4.575, 6.052, 19.074], [6.634, 2.495, 18.58], [4.488, 9.49, 18.739], [9.716, 6.09, 18.407], [6.825, 2.395, 21.889], [0.06, 1.817, 14.843], [9.681, 9.267, 19.634], [1.572, 5.883, 21.891], [2.822, 2.382, 23.476], [6.776, 7.64, 23.844], [1.128, 6.107, 19.364], [4.09, 2.227, 17.618], [8.072, 9.385, 23.469], [4.292, 9.381, 22.083], [0.158, 0.636, 22.369], [8.073, 2.384, 23.473], [4.896, 4.663, 17.455], [8.073, 5.885, 23.476], [2.821, 5.88, 23.478], [0.158, 7.635, 22.37], [3.966, 7.632, 23.901], [6.441, 9.209, 19.587], [3.97, 4.131, 23.903], [10.361, 0.672, 20.308], [5.407, 7.633, 22.373], [0.14, 7.603, 20.341], [4.295, 5.883, 22.09], [4.728, 2.223, 19.57], [1.524, 7.632, 23.846], [0.161, 4.136, 22.373], [2.907, 1.074, 19.724], [2.986, 9.32, 20.02], [9.217, 0.633, 23.894], [9.544, 9.387, 22.077], [9.59, 2.083, 18.393], [3.965, 0.627, 23.896], [1.575, 2.392, 21.89], [0.332, 4.524, 11.337], [2.733, 5.093, 18.516], [1.323, 9.589, 18.969], [8.636, 5.71, 20.076], [5.412, 4.135, 22.377], [2.806, 9.305, 16.531], [1.075, 1.261, 18.789], [3.068, 4.083, 15.573], [4.297, 2.385, 22.089], [1.571, 9.383, 21.887], [9.22, 4.134, 23.897], [5.406, 0.633, 22.371], [8.033, 3.937, 20.279], [9.366, 1.585, 16.362], [1.528, 4.135, 23.851], [4.88, 4.18, 20.137], [9.545, 5.885, 22.087], [2.479, 7.726, 12.33], [9.61, 8.778, 17.696], [1.124, 8.914, 16.814], [6.508, 4.672, 15.565], [8.282, 4.688, 15.054], [5.331, 10.196, 15.785], [6.804, 4.018, 17.41], [0.409, 8.523, 15.242], [10.104, 7.008, 14.333], [6.893, 8.052, 13.156], [4.804, 8.97, 16.962], [8.125, 7.847, 19.733], [7.128, 5.69, 18.356], [2.919, 7.31, 19.764], [8.937, 7.975, 13.211], [9.156, 4.723, 13.492], [0.509, 0.362, 17.058], [3.123, 3.697, 17.221], [5.473, 7.514, 20.252], [8.466, 3.431, 16.418], [5.964, 1.064, 12.503], [6.242, 7.246, 14.636], [1.32, 7.317, 17.538]]}, "structure_after_r2SCAN": {"cell_angstrom": [10.5, 10.5, 29.0], "elements": "O O Si O O Si O Si Si O O O Si O O O O O O O O O O Si O O O O O Si Si O Si Si O O O O Si O O O O Si Si O Si Si Si O O Si Si O Si O O O Si O O O Si O Si O O Si O O O Si O O Hf O O O Hf O Hf O O O O O O Hf O O Hf O O O O O Hf O Hf O Hf O Hf O Hf Hf O Hf Hf Hf O Hf O O Hf O O Hf O Hf O Hf O O O O O O O O Hf Hf O Hf O O O O Hf O Hf O O O O O Mo O Ga O Ga O Ga Ga Ga O O O O O O Mo O O Ga O O", "tags": "10111001000001111011110001100110010111100010001010000010110100100001101012122121121112211211112112221122221222212121212211221221111211122221121211111111111111111111111", "positions_angstrom": [[6.728, 7.41, 11.389], [4.267, 9.809, 8.705], [2.9, 1.213, 11.741], [6.817, 9.642, 13.439], [1.777, 0.604, 12.766], [1.011, 0.326, 6.658], [6.202, 9.382, 6.785], [9.571, 9.03, 12.263], [4.406, 6.244, 7.127], [1.91, 1.123, 5.557], [3.037, 5.492, 7.518], [6.726, 3.792, 5.097], [10.164, 8.204, 6.545], [1.088, 6.674, 10.033], [10.129, 2.138, 12.272], [1.913, 2.404, 17.364], [8.435, 3.737, 11.193], [7.624, 4.59, 7.515], [2.491, 8.718, 9.939], [9.8, 10.28, 13.242], [4.34, 0.74, 12.208], [2.576, 0.789, 10.213], [8.337, 10.475, 7.776], [10.288, 6.881, 9.087], [7.386, 8.302, 8.824], [2.048, 3.938, 9.293], [8.469, 9.279, 11.109], [5.408, 3.419, 7.379], [9.9, 5.67, 8.081], [1.69, 7.863, 10.974], [6.779, -0.009, 14.896], [10.489, 1.35, 7.364], [3.357, 1.663, 6.083], [2.043, 4.063, 10.89], [8.288, 2.269, 6.444], [2.621, 2.792, 11.698], [2.959, 5.215, 11.544], [3.956, 5.948, 13.9], [7.825, 7.963, 10.336], [9.252, 4.658, 5.593], [2.946, 2.609, 7.364], [0.332, 9.541, 5.932], [8.198, 0.061, 15.718], [2.288, 4.052, 7.693], [7.985, 3.82, 6.125], [8.599, 2.178, 9.079], [7.62, 2.675, 10.29], [4.647, 9.438, 7.164], [2.777, 10.081, 9.202], [0.233, 6.815, 5.91], [1.908, 10.267, 7.882], [6.268, 4.406, 8.368], [8.918, 1.454, 7.682], [4.84, 5.424, 5.761], [2.72, 6.09, 12.891], [10.433, 8.205, 8.159], [0.456, 8.689, 11.578], [6.417, 3.644, 9.754], [7.622, 9.087, 7.439], [9.06, 6.929, 10.151], [4.16, 0.255, 6.311], [5.475, 5.844, 8.335], [9.776, 3.69, 12.047], [4.175, 7.852, 6.917], [10.364, 5.351, 6.549], [8.543, 8.26, 6.386], [1.026, 4.237, 6.692], [0.311, 1.056, 13.237], [1.325, 5.793, 13.657], [4.233, 2.712, 5.167], [7.041, 1.455, 11.134], [5.255, 3.833, 5.782], [6.457, 1.442, 14.242], [7.215, 0.078, 23.628], [8.554, 1.534, 19.642], [7.218, 3.577, 23.638], [1.964, 0.076, 23.628], [8.44, 9.952, 19.397], [3.259, 8.818, 23.259], [9.207, 6.012, 15.515], [8.608, 6.775, 17.288], [9.985, 1.825, 21.869], [6.016, 0.096, 20.102], [7.065, 8.093, 17.47], [4.862, 6.601, 17.007], [9.656, 7.077, 23.68], [7.263, 5.324, 21.676], [5.245, 5.558, 15.299], [0.499, 4.104, 20.022], [7.26, 8.827, 21.671], [4.972, 5.506, 18.902], [7.0, 1.981, 18.382], [4.855, 8.958, 18.564], [10.061, 5.549, 18.188], [7.264, 1.834, 21.674], [0.282, 1.686, 14.724], [10.092, 8.728, 19.43], [2.011, 5.322, 21.676], [3.262, 1.821, 23.262], [7.216, 7.078, 23.629], [1.492, 5.569, 19.062], [4.48, 1.738, 17.391], [8.511, 8.824, 23.254], [4.732, 8.82, 21.869], [0.598, 0.075, 22.154], [8.512, 1.823, 23.258], [5.273, 4.142, 17.301], [8.512, 5.324, 23.261], [3.26, 5.319, 23.264], [0.597, 7.074, 22.155], [4.405, 7.071, 23.686], [6.83, 8.687, 19.382], [4.41, 3.57, 23.688], [10.84, 0.091, 20.099], [5.846, 7.072, 22.158], [0.553, 7.048, 20.121], [4.734, 5.322, 21.875], [5.081, 1.674, 19.351], [1.963, 7.071, 23.631], [0.6, 3.575, 22.159], [3.286, 0.535, 19.488], [3.339, 8.75, 19.792], [9.656, 0.072, 23.68], [9.983, 8.826, 21.863], [9.98, 1.586, 18.258], [4.404, 0.066, 23.682], [2.014, 1.831, 21.675], [0.501, 4.357, 11.292], [3.114, 4.502, 18.329], [1.716, 9.051, 18.692], [9.039, 5.174, 19.878], [5.851, 3.574, 22.162], [3.149, 8.756, 16.265], [1.464, 0.73, 18.536], [3.567, 3.729, 15.36], [4.736, 1.824, 21.875], [2.01, 8.822, 21.672], [9.659, 3.572, 23.682], [5.845, 0.072, 22.156], [8.428, 3.408, 20.102], [9.696, 1.172, 16.237], [1.967, 3.574, 23.637], [5.278, 3.612, 19.957], [9.984, 5.324, 21.872], [2.632, 7.575, 12.245], [9.97, 8.264, 17.498], [1.46, 8.391, 16.559], [6.829, 4.294, 15.383], [8.602, 4.285, 14.968], [5.626, 9.869, 15.81], [7.127, 3.549, 17.235], [0.695, 8.073, 15.014], [10.273, 6.575, 14.071], [7.012, 7.807, 13.137], [5.151, 8.453, 16.77], [8.518, 7.324, 19.538], [7.449, 5.198, 18.225], [3.29, 6.755, 19.532], [9.044, 7.729, 13.177], [9.456, 4.535, 13.418], [0.846, -0.133, 16.802], [3.498, 3.185, 16.985], [5.87, 6.982, 20.05], [8.777, 3.021, 16.319], [6.087, 0.887, 12.523], [6.44, 6.943, 14.618], [1.654, 6.771, 17.259]]}, "run_times": ["melt and quench of 2 cells with the learned potential PET-MAD, 64 runs (167 atoms): 2,276 to 6,122 s each on 4 vCPUs (AMD EPYC, Intel Xeon).", "r²SCAN relaxation, 128 runs (167 atoms): 87 to 890 s each on 16 vCPUs (AMD EPYC, Intel Xeon).", "HSE06 single point, 4 runs (167 atoms): 673 to 1,024 s each on 16 vCPUs (AMD EPYC, Intel Xeon)."]}